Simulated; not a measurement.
{"formula": "NaPbVCl6", "space_group": "P312", "property": "relaxed structure and formation energy", "method": {"name": "r²SCAN+U+rVV10 (U = 1 eV on V)", "program": "dft", "known_error": "On oxides and halides with a U in our tests, it missed measured formation enthalpies by 0.03 eV per atom and volumes by 2% on average. Its competing phases and elements may have used any of our builds. Put on one zero, their energies agreed within 0.13 meV per atom in nine of ten, but about one magnetic run in fifty ended in another state."}, "notes": ["A learned potential took the relaxation's first steps, and DFT finished it. No distortion of lower symmetry was looked for, except any that an order of spins or orbitals brings, so the crystal may be unstable against one.", "The values with spin–orbit coupling rest on a further run, with no atom moved and the spins started along c. All the others leave it out. In our tests on four compounds of Pb, formation energies lay 0.12 eV per atom below measured enthalpies on average without the coupling, and 0.03 below with it.", "The hull is built from a list of measured and predicted phases of these elements, in the same method. Most of those were relaxed by a learned potential and then loosely by DFT, which in a few left the potential's cell as it was.", "The energies of the metals with a U, and of O₂, F₂ and Cl₂, each have a shift that is fitted to measured formation enthalpies.", "The formation energy is relative to bcc Na, fcc Pb, V's fitted energy and Cl₂'s fitted energy.", "Our list of phases has no other structure of this formula, so none was compared.", "Its gap is called direct or indirect in the zone of the magnetic cell, which is twice as large as the crystal's primitive cell and folds its bands.", "In our tests on five chlorides and bromides, the gap in r²SCAN with a U was up to 1.5 eV too narrow.", "r²SCAN+U+rVV10 can choose the wrong magnetic order, or give one to a crystal that really has none."], "caution": "Some of these results are doubtful; see the notes after them.", "values": {"formation_energy_eV_per_atom": -1.55, "energy_above_hull_meV_per_atom": 44, "band_gap_eV": 1.54, "gap_is_direct": false, "least_direct_gap_eV": 1.61, "density_g_per_cm3": 3.57, "volume_Å3_per_atom": 25.55, "magnetic_order": "antiferromagnetic", "kind_of_order_is_decided_in_this_method": false, "net_moment_μB_per_formula_unit": 0.0, "formation_energy_with_spin_orbit_eV_per_atom": -1.514, "band_gap_with_spin_orbit_eV": 1.51, "dimensions_of_bonding": 3, "is_polar": false, "nearest_neighbours_Å": {"V–Cl": 2.4, "Na–Cl": 2.7, "Pb–Cl": 2.89}, "neighbours": {"Na": "6 Cl at 2.70 Å [NaCl₆ octahedron, angles 76 to 96°]", "Pb": "6 Cl at 2.89 Å [PbCl₆ octahedron, angles 83 to 94°]", "V": "6 Cl at 2.40 Å [VCl₆ octahedron]", "Cl": "1 V at 2.40 Å, 1 Na at 2.70 Å and 1 Pb at 2.89 Å"}, "shortest_distances_of_other_pairs_Å": {"Na–V": 3.85}, "lowest_mixture_of_other_formulas": [{"formula": "VCl3", "space_group": "P-1", "share_of_atoms": 0.444, "formation_energy_eV_per_atom": -1.498, "structure_is_from": "the Materials Project"}, {"formula": "PbCl2", "space_group": "Pnma", "share_of_atoms": 0.333, "formation_energy_eV_per_atom": -1.389, "structure_is_from": "the Materials Project"}, {"formula": "NaCl", "space_group": "Fm-3m", "share_of_atoms": 0.222, "formation_energy_eV_per_atom": -2.091, "structure_is_from": "the Materials Project"}], "energy_above_that_mixture_meV_per_atom": 44}, "structure": {"cell": {"a": 6.665, "c": 5.978}, "sites": [["Na", "1a", 0, 0, 0], ["Pb", "1d", "1/3", "2/3", 0.5], ["V", "1e", "2/3", "1/3", 0], ["Cl", "6l", 0.3679, 0.0434, 0.7692]], "relaxed_in": "r²SCAN+U+rVV10 (U = 1 eV on V)", "before_relaxation": {"source": "a calculated one from the Alexandria database", "space_group": "P312", "cell": {"a": 6.747, "c": 6.083}, "sites": [["Na", "1a", 0, 0, 0], ["Pb", "1d", "1/3", "2/3", 0.5], ["V", "1e", "2/3", "1/3", 0], ["Cl", "6l", 0.3732, 0.0457, 0.7715]]}}, "notes_on_the_results": {"notes": ["The lowest orders that were compared lie within 1 meV per magnetic atom of each other, so in this method the crystal would order only below about 10 K, if at all, unless other pairs of spins couple more strongly.", "Through its 6 Cl, Na shares edges with 3 V, and corners with 6 Pb. Through its 6 Cl, Pb shares corners with 6 Na and 6 V. Through its 6 Cl, V shares edges with 3 Na, and corners with 6 Pb.", "The magnetic order is undecided, since the lowest states are too close to rank with confidence.", "The gap depends on the order: in r²SCAN+U+rVV10 and on the same k-points, another state, with a net moment of 2.0 μB per formula unit, has a gap that is 0.22 eV narrower.", "Occupations of the d shells' natural orbitals, out of 1 for each spin, with U = 1 eV on V: V, majority 0.99 × 2, 0.28 × 2, 0.14 and minority 0.23 × 2, 0.09, 0.07 × 2.", "The electrons with a U may settle in several states, and this is the lowest that a search found in this cell."]}, "run_times": {"relaxation_and_ground_state": ["The learned potential PET-OMat, first guess at the structure, which DFT may not use (9 atoms): 8 s on 4 vCPUs (AMD EPYC).", "r²SCAN+U+rVV10 single point, 7 runs: from 8 s (9 atoms, 4×4×4 k-mesh, light settings) to 32 s (18 atoms, 18 k-points, spin-polarised, light settings) on 4 vCPUs (Intel Xeon), summing to 2.4 min.", "r²SCAN+U+rVV10 single point, 5 runs (spin-polarised): from 12 s (18 atoms, 32 k-points, light settings) to 21 s (9 atoms, 252 k-points) on 16 vCPUs (Intel Xeon), summing to 94 s.", "r²SCAN+U+rVV10 search for the lowest filling of the orbitals, 2 runs (12 k-points, spin-polarised, light settings): 38 s (18 atoms) and 40 s (9 atoms) on 4 vCPUs (Intel Xeon).", "r²SCAN+U+rVV10 relaxation (9 atoms, 4×4×4 k-mesh, spin-polarised, 5 steps): 16 s on 16 vCPUs (Intel Xeon).", "r²SCAN+U+rVV10 single point with band energies, 3 runs (18 atoms, spin-polarised): from 9 s (18 k-points, bands at 9 k-points) to 23 s (144 k-points, bands at 11 k-points) on 16 vCPUs, summing to 44 s.", "r²SCAN+U+rVV10+SOC single point with band energies (18 atoms, 18 k-points, bands at 9 k-points): 25 s on 16 vCPUs (Intel Xeon).", "Together these used 63 vCPU-minutes."]}}